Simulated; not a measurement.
{"formula": "MoMnIrGe", "space_group": "F-43m", "property": "Mössbauer parameters", "of": {"nucleus": "193Ir"}, "method": {"name": "r²SCAN", "program": "dft", "known_error": "In our tests its isomer shifts missed 7 measured ones by 0.12 mm/s on average, of a range of 2.5, but none was in an alloy."}, "notes": ["The parameters are for atoms at rest. They are calculated with harder PAW data than usual. Velocities are for the γ ray of 73 keV.", "The hyperfine field rests on the calculated magnetic order, leaves out its orbital and dipolar parts, which can be as large, and isn't given as a value. It has hardly been tested at this nucleus, and may be several times off.", "The isomer shift is against Ir metal, from the density at the nucleus by a straight line that is fitted to the measured shifts of 7 sites. So few sites make the known error itself unsure, and five of them are complex ions, which we calculated in salts of our own choice.", "The values leave out spin–orbit coupling.", "The remaining notes are on the crystal's structure and ground state.", "r²SCAN can give a metal moments that are too large, or that the real one lacks, and can choose the wrong order."], "structure": {"cell": {"a": 6.08}, "sites": [["Mo", "4a", 0, 0, 0], ["Mn", "4c", 0.25, 0.25, 0.25], ["Ir", "4b", 0.5, 0.5, 0.5], ["Ge", "4d", 0.75, 0.75, 0.75]], "relaxed_in": "r²SCAN", "starting_structure": "a calculated one from the Alexandria database"}, "values": {"sites": {"Ir": {"isomer_shift_mm_per_s": -0.48, "quadrupole_splitting_mm_per_s": 0, "contact_hyperfine_field_T": null}}}, "ground_state": {"method": "r²SCAN", "program": "dft", "energy_above_hull_meV_per_atom": 97, "magnetic_order": "ferrimagnetic"}, "notes_on_the_results": {"notes": ["At Ir the calculation gives a contact hyperfine field of −38.6 T, counted as positive along the crystal's net spin moment.", "By Löwdin's projections, Ir's d orbitals hold 8.09 electrons. These counts move charge from anions to cations, so they compare only between sites with like neighbours, and to about 0.03 electron."]}, "run_times": {"this_property": ["r²SCAN single point with electric field gradients (4 atoms, 26×26×26 k-mesh, spin-polarised, 800 eV cutoff): 2.0 min on 16 vCPUs (AMD EPYC).", "r²SCAN single point with electric field gradients (4 atoms, 19×19×19 k-mesh, spin-polarised, 800 eV cutoff): 2.1 min on 4 vCPUs (AMD EPYC).", "r²SCAN single point (4 atoms, 16×16×16 k-mesh, spin-polarised): 45 s on 4 vCPUs (AMD EPYC).", "Together these used 44 vCPU-minutes."]}}